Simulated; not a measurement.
{"formula": "Cs2BiCuCl6", "space_group": "Fm-3m", "property": "relaxed structure and formation energy", "method": {"name": "r²SCAN+rVV10", "program": "dft"}, "notes": ["A learned potential took the relaxation's first steps, and DFT finished it. No distortion of lower symmetry was looked for, except any that an order of spins or orbitals brings, so the crystal may be unstable against one.", "The values with spin–orbit coupling rest on a further run, with no atom moved. All the others leave it out. In our tests on four compounds of Pb, formation energies lay 0.12 eV per atom below measured enthalpies on average without the coupling, and 0.03 below with it.", "The hull is built from a list of measured and predicted phases of these elements, in the same method. Most of those were relaxed by a learned potential and then loosely by DFT, which in a few left the potential's cell as it was.", "In our tests the cohesive energies of 22 transition metals missed by 0.4 eV per atom on average, and a compound carries its elements' errors in proportion.", "Without spin–orbit coupling, which lowers free atoms of Tl, Pb, Bi and Po, the cohesive energy is too high.", "The formation energy is relative to bcc Cs, rhombohedral Bi, fcc Cu and Cl₂ molecules.", "Our list of phases has no other structure of this formula, so none was compared.", "The relaxed crystal is itself among the listed phases, one from the Materials Project.", "r²SCAN binds monovalent Cu in halides too weakly against divalent Cu and the metal, by 0.3 to 0.5 eV for each Cu atom in our tests against measurement. So it makes the real CuCl, CuBr and CuI unstable, and halides with less Cu too stable.", "r²SCAN+rVV10 puts Cu's and Ag's filled d levels too high, so such a compound's gap is typically 1 to 2 eV too narrow, and can close.", "With spin–orbit coupling a gap in r²SCAN+rVV10 is usually too narrow, so it needn't be nearer the real one than the gap without."], "values": {"formation_energy_eV_per_atom": -1.628, "energy_above_hull_meV_per_atom": 2, "cohesive_energy_eV_per_atom": 3.24, "band_gap_eV": 1.16, "gap_is_direct": false, "least_direct_gap_eV": 1.98, "density_g_per_cm3": 4.42, "volume_Å3_per_atom": 28.19, "magnetic_order": "none", "formation_energy_with_spin_orbit_eV_per_atom": -1.594, "band_gap_with_spin_orbit_eV": 0.8, "least_direct_gap_with_spin_orbit_eV": 1.17, "dimensions_of_bonding": 3, "is_polar": false, "nearest_neighbours_Å": {"Cu–Cl": 2.49, "Bi–Cl": 2.72, "Cs–Cl": 3.68}, "neighbours": {"Cs": "12 Cl at 3.68 Å [CsCl₁₂ cuboctahedron]", "Bi": "6 Cl at 2.72 Å [BiCl₆ octahedron]", "Cu": "6 Cl at 2.49 Å [CuCl₆ octahedron]", "Cl": "1 Cu at 2.49 Å, 1 Bi at 2.72 Å (Cu–Cl–Bi 180°) and 4 Cs at 3.68 Å"}, "lowest_mixture_of_other_formulas": [{"formula": "Cs3Bi2Cl9", "space_group": "Pnma", "share_of_atoms": 0.7, "formation_energy_eV_per_atom": -1.798, "structure_is_from": "the Materials Project"}, {"formula": "CsCu2Cl3", "space_group": "P-1", "share_of_atoms": 0.3, "formation_energy_eV_per_atom": -1.24, "structure_is_by_analogy": true}], "energy_above_that_mixture_meV_per_atom": 2}, "structure": {"cell": {"a": 10.408}, "sites": [["Cs", "8c", 0.25, 0.25, 0.25], ["Bi", "4a", 0, 0, 0], ["Cu", "4b", 0.5, 0.5, 0.5], ["Cl", "24e", 0.261, 0, 0]], "relaxed_in": "r²SCAN+rVV10", "before_relaxation": {"source": "a calculated one from the Materials Project", "space_group": "Fm-3m", "cell": {"a": 10.63}, "sites": [["Cs", "8c", 0.25, 0.25, 0.25], ["Bi", "4a", 0, 0, 0], ["Cu", "4b", 0.5, 0.5, 0.5], ["Cl", "24e", 0.2591, 0, 0]]}}, "notes_on_the_results": {"notes": ["Through its 6 Cl, Bi shares corners with 6 Cu. Through its 6 Cl, Cu shares corners with 6 Bi. That count leaves out Cs.", "The CsCu₂Cl₃ in the mixture lies 31 meV per atom below a measured form, which is in space group Cmcm (COD 7246301).", "No moments survive from a start with parallel spins.", "The band gap is indirect, from X to L. The least direct gap lies at L."], "on_the_method": {"known_error": "On compounds with a large volume per atom in our tests, it missed measured formation enthalpies by 0.06 eV per atom and volumes by 1.7% on average. Its competing phases and elements may have used any of our builds. Put on one zero, their energies agreed within 0.13 meV per atom in nine of ten, but about one magnetic run in fifty ended in another state."}}, "run_times": {"relaxation_and_ground_state": ["The learned potential PET-MAD, first guess at the structure, which DFT may not use (10 atoms): 18 s on 4 vCPUs (AMD EPYC).", "r²SCAN+rVV10 single point, 3 runs (10 atoms): from 6 s (3×3×3 k-mesh) to 9 s (5×5×5 k-mesh) on 4 vCPUs (Intel Xeon), summing to 24 s.", "r²SCAN+rVV10 relaxation (10 atoms, 3×3×3 k-mesh, 5 steps): 11 s on 4 vCPUs (Intel Xeon).", "r²SCAN+rVV10 single point with band energies, 2 runs (10 atoms, 3×3×3 k-mesh): 8 s (bands at 6 k-points) and 22 s (bands at 22 k-points) on 4 vCPUs (Intel Xeon).", "r²SCAN+rVV10+SOC single point with band energies, 2 runs (10 atoms, 3×3×3 k-mesh): 6 s (bands at 8 k-points) and 8 s (with a search for the band edges over many further k-points) on 16 vCPUs (AMD EPYC).", "Together these used 9.3 vCPU-minutes."]}}